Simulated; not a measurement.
{"series": "Si in place of Sb at the dislocations of GaSb", "what_changes": "the dislocation", "about": "These values are gathered from the members' own records, and the series may have further members that aren't given here. A pair of members is compared in the methods that have both. The methods disagree on it if two put it in opposite orders, each by more than any stated margin, and it's otherwise too close to tell if one is within that margin. Signs are counted likewise. A percentage is null where the mean size is within the margin. Agreement between methods doesn't show that they're right.", "quantities": [{"quantity": "the binding energy at the best place found, with the Fermi level at mid-gap unless a note says otherwise, in eV (positive for attraction)", "methods_and_checks": ["Plane-wave PAW DFT, on periodic arrays of dislocations 1 to 4 nm apart. r²SCAN relaxed the structures, and the other methods are single points. This kind of calculation missed its small check against measurements. In Si, r²SCAN binds neutral O 44% and neutral B 90% more strongly than measured, and neutral Au 53% more weakly, though measurements average over sites. A weaker check of sites, mostly against images of nitride alloys, passed with 9 of 10: in eight cases in GaN, AlN and diamond (four from one experiment) r²SCAN puts the solute on the observed side of the core, as its size alone would, and in GaN it picks the dislocation that gathers more Al, but not the one that gathers more Mg. Binding energies in other hosts, and the charge levels, are unchecked."], "members": [{"member": "90° Shockley partial (Ga core; double period)", "note": "Its charge is −1 at the core and −1 in the perfect crystal. Its record lists doubts."}, {"member": "90° Shockley partial (Sb core; double period)", "note": "Its charge is −1 at the core and −1 in the perfect crystal. In r²SCAN the clean cell would itself take up charge at that Fermi level, so the neutral line isn't the true reference there. Its record lists other doubts.", "dielectric-dependent r²SCAN hybrid": 0.4}, {"member": "30° Shockley partial (Ga core)", "note": "Its charge is −1 at the core and −1 in the perfect crystal. Its record lists doubts.", "r²SCAN": -0.01, "HSE06": -0.02, "dielectric-dependent r²SCAN hybrid": -0.01}, {"member": "30° Shockley partial (Sb core)", "note": "Its charge is −1 at the core and −1 in the perfect crystal. Its record lists doubts.", "HSE06": 0.26}]}]}